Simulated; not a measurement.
{"formula": "InNpI6", "space_group": "C2", "property": "Mössbauer parameters", "of": {"nucleus": "237Np"}, "method": {"name": "r²SCAN+rVV10", "program": "dft", "known_error": "In our tests its isomer shifts missed 6 measured ones by 6 mm/s on average, of a range of 92."}, "notes": ["The parameters are for atoms at rest. They are calculated with harder PAW data than usual. Velocities are for the γ ray of 59.54 keV. The coupling is eQVzz, for the ground level's tabulated quadrupole moment Q of +3886 mb (Stone, IAEA, INDC(NDS)-0833, 2021).", "The isomer shift is against NpAl₂, from the density at the nucleus by a straight line that is fitted to the measured shifts of 6 sites. So few sites, of which only one is in a metal, make the known error itself unsure. The one of Np(VI) was missed by 16 mm/s when it was left out of the fit. We haven't compared this nucleus's calculated couplings with measured ones.", "Spin–orbit coupling is left out, which can move the gradients at and beside In, Np and I. In our tests it moved some heavy elements' by next to nothing, and Bi's in Bi₂Se₃ by over half.", "The gradients are those of the magnetic state, whose order, uneven filling of the orbitals or slight distortion can give a site a gradient or an asymmetry that the structure's symmetry forbids.", "The remaining notes are on the crystal's structure and ground state.", "A partly filled 5f shell has several states in r²SCAN, and a calculation can end in one that is up to 0.1 eV per atom above the lowest, with another gap and another ranking of the magnetic orders.", "The ground state's moments on neptunium are the spins alone, without the orbital moments that spin–orbit coupling brings. The real moments on neptunium, and their order, may be quite different, or they may vanish.", "r²SCAN puts the filled 5f levels of neptunium too high and the empty ones too low, so the real gap may be much wider than r²SCAN's, as it was by 1.5 to 2 eV in our tests of three dioxides.", "With spin–orbit coupling a gap in r²SCAN+rVV10 is usually too narrow, so it needn't be nearer the real one than the gap without.", "r²SCAN+rVV10 can choose the wrong magnetic order, or give one to a crystal that really has none."], "caution": "The crystal's structure or ground state is in some doubt; see the notes after the results.", "structure": {"cell": {"a": 7.48, "b": 13.081, "c": 7.348, "beta": 109.66}, "sites": [["In", "2a", 0, 0, 0], ["Np", "2a", 0, 0.3325, 0], ["I", "4c", 0.2402, 0.1576, 0.254], ["I", "4c", 0.2378, 1.0025, 0.7546], ["I", "4c", 0.2392, 0.842, 0.253]], "relaxed_in": "r²SCAN+rVV10", "starting_structure": "a calculated one from the Open Quantum Materials Database"}, "values": {"sites": {"Np": {"isomer_shift_mm_per_s": 26, "quadrupole_coupling_mm_per_s": null}}}, "ground_state": {"method": "r²SCAN+rVV10", "program": "dft", "energy_above_hull_meV_per_atom": 25, "magnetic_order": "antiferromagnetic"}, "notes_on_the_results": {"notes": ["At Np the calculation gives a quadrupole coupling eQVzz of −14.92 mm/s, from Vzz = −7.62 at 44° to its shortest bond (to I) and η = 0.53, with Vzz in 10²¹ V/m².", "No quadrupole coupling is given as a value, since the f shell may be partly filled, and this calculation can't be relied on for which of its orbitals are filled.", "No hyperfine field is given, since at Np it usually comes mostly from the 5f electrons' orbital moment, which needs spin–orbit coupling.", "The remaining notes are on the crystal's structure and ground state.", "In its magnetic order, a distortion strains the crystal by up to 0.7% and shifts atoms by up to 0.03 Å, which is averaged out in the structure that is given."]}, "run_times": {"this_property": ["r²SCAN+rVV10 single point with electric field gradients (16 atoms, 96 k-points, spin-polarised, 800 eV cutoff): 15 min on 16 vCPUs (AMD EPYC)."]}}